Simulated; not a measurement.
{"property": "core-level binding energies and their shifts (XPS)", "molecule": "AlCl3", "molecule_name": "aluminium trichloride", "structure_from": "One conformer of a single free molecule, which r²SCAN+rVV10 in our DFT code relaxed from the learned potential OrbMol's. Some such vapours are largely dimers, and some of these compounds may never have been made.", "series": ["Core levels of the methylaluminium chlorides, as free molecules, changing the number of Cl", "Core levels of compounds of Al, as free molecules, changing the ligands", "Core levels of the compounds MCl3, as free molecules, changing the central atom M"], "definition": "A binding energy is the energy that takes one electron out of that atom's core shell, with the other electrons relaxed and the nuclei held, as in the main line of an X-ray photoelectron spectrum (XPS). It counts from the vacuum level. A shift is this line less the other, so that a positive one is a higher binding energy. Its initial-state part is the change in the depth of the shell's Kohn–Sham level without a hole, and its final-state part is the rest, which is negative where the hole is better screened. Satellites, multiplets and vibrations are left out.", "method": "Plane-wave PAW DFT in VASP 6.6.1, in r²SCAN, HSE06, RPBE and PBEsol, all on that one structure, with a cutoff of 450 eV, real-space projectors, Gaussian smearing of 0.05 eV and a cube 14 Å wide, with the Coulomb kernel cut off. The PAW files are Al_GW and Cl_GW. Each energy is the difference of two self-consistent total energies, with and without the hole (ΔSCF). The hole is spherical and has no spin, and the rest of the core is frozen. The runs have no spin. The electron leaves the molecule. With a hole the bands' fillings are held, with few or no empty bands, so VASP's warnings of too few bands and of their order are expected. The energy is minimised until a step gains under 3 meV, or for at most 40 steps (twice, if those still gain over 30), in PBEsol from the ground state's orbitals, and then in each other functional from the last one's. That aims at the state which grows out of the ground state, though where the hole pulls an empty level down, electrons can drift into it. Charges are Bader's, from critic2, and count the hole's own. They're only a rough guide to a shift, since a hole makes its atom's basin swell, and the border between two atoms of one element moves easily.", "scale": "The calculation gives only differences, so each functional is made to match one measured line of each element, which no shift depends on: Al 2p3/2 at 72.7 eV from the Fermi level in aluminium (as given by Preobrajenski et al., 2021), with HSE06 made to match r²SCAN on AlCl3 gas instead; Cl 2p3/2 at 207.39 eV in HCl gas (as given by Beach, 1985). ", "known_errors": "Our lab check was on free molecules. r²SCAN missed 90 measured shifts between two gases or two atoms of one by 0.14 eV on average, or 7% of their mean size (HSE06 by 0.16 eV, RPBE by 0.21 eV and PBEsol by 0.17 eV), and by 0.8 at most, and had the right sign in 86 of the 86 of 0.2 eV or more. That met our own marks. It didn't cover all of this molecule's elements. The scale of Al is set in a metallic crystal, and carries over to other materials less well. On such scales r²SCAN's binding energies of gases were off from measurements by -0.1 to +0.1 eV for Sn, -1.2 to -0.3 eV for Ti, -1.1 to -0.3 eV for Cr, +0.3 to +0.4 eV for Fe and +0.2 to +0.9 eV for Co (at most 0.3%), and no other element was tested. A distance between such a line and another element's has that error too, and shifts between like compounds should be surer. On the molecules by which we chose the PAW files, r²SCAN's shifts differed on average from those of all-electron PySCF, whose whole core relaxes, by 0.15 eV for Al (6%; 6 molecules; 0.09 eV in the final-state part alone) and 0.09 eV for Cl (3%; 7 molecules; 0.03 eV in the final-state part alone). A line also depends on its structure: bonds 0.02 Å shorter moved one molecule's Hf 4f by 0.22 eV.", "second_code": "PySCF repeated the shifts on the same structures, also with a spherical hole that has no spin, but always in the line's own shell, and with the whole core relaxed. Its r²SCAN has all electrons, scalar relativity (X2C), and Dyall's triple-zeta basis, with its core functions on the hole's atom. That missed 84 of our check's measured shifts by 0.14 eV on average, or 7%, where VASP's r²SCAN missed them by 0.13. Its CCSD(T) correlates the valence of a Hartree–Fock state, in which our own script holds the hole as a fixed potential. It has no relativity, and def2-TZVP, which is uncontracted on the hole's atom. That missed 59 of our check's measured shifts by 0.07 eV on average, or 3%, where VASP's r²SCAN missed them by 0.10.", "lines": [{"line": "Al 2p3/2", "atom": "Al1", "which_is": "Al bonded to 3 Cl", "atoms_like_it_with_itself": 1, "bond_lengths_ang": {"Cl": [2.07, 2.07, 2.07]}, "binding_energy_eV": {"r²SCAN": 82.64, "HSE06": 82.64, "RPBE": 82.39, "PBEsol": 82.41}, "in_r²SCAN": {"bader_charge_without_and_with_the_hole_e": [2.35, 2.5]}}, {"line": "Cl 2p3/2", "atom": "Cl2", "which_is": "Cl bonded to Al", "atoms_like_it_with_itself": 3, "bond_lengths_ang": {"Al": [2.07]}, "binding_energy_eV": {"r²SCAN": 206.43, "HSE06": 206.43, "RPBE": 206.34, "PBEsol": 206.44}, "shifts": [{"from": "free HCl's Cl bonded to H", "eV": {"r²SCAN": -0.96, "HSE06": -0.96, "RPBE": -1.05, "PBEsol": -0.95}, "initial-state_part_in_r²SCAN_eV": 0.0, "final-state_part_in_r²SCAN_eV": -0.96}], "that_shift_in_PySCF": {"eV": {"r²SCAN": -0.93, "CCSD(T)": -0.9}}, "in_r²SCAN": {"bader_charge_without_and_with_the_hole_e": [-0.78, 0.06]}}], "agreement_of_the_functionals": {"shifts_whose_sign_they_agree_on": 1, "shifts_whose_sign_they_disagree_on": 0, "their_mean_span": "0.10 eV, or 10% of the shifts' mean size"}, "structure": {"about": "In Å. The atoms with lines are numbered.", "atoms": ["Al1 0.00 0.00 0.00", "Cl2 1.07 -0.04 1.77", "Cl -1.96 -0.64 -0.04", "Cl 0.90 0.68 -1.73"]}, "run_times": ["a molecule's ground state and core hole in PySCF, in r²SCAN, 2 runs (4 atoms): 27 to 40 s each on 16 vCPUs (Intel Xeon).", "a molecule's ground state and core hole in PySCF, in CCSD(T), 2 runs (4 atoms): 79 to 119 s each on 16 vCPUs (AMD EPYC)."]}